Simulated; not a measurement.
{"series": "Core levels of the products of the adsorption of XeF2 on the Cl-ended (100) faces of Si and Ge", "what_changes": "the share of Ge", "about": "These values are gathered from the members' own records, and the series may have further members that aren't given here. A pair of members is compared in the methods that have both. The methods disagree on it if two put it in opposite orders, each by more than any stated margin, and it's otherwise too close to tell if one is within that margin. Signs are counted likewise. A percentage is null where the mean size is within the margin. Agreement between methods doesn't show that they're right.", "quantities": [{"quantity": "F 1s binding energy from the clean face's vacuum level, in eV", "methods_and_checks": ["Plane-wave PAW DFT in VASP 6.6.1, as the difference of total energies with and without a core hole, corrected on a surface for the hole's periodic images. Each functional takes the same structure, which r²SCAN+rVV10 in our DFT code relaxed, mostly from a learned potential's proposal. Each element's binding energies are tied to one measured line, so the functionals' agreement on their size shows little, and it's their changes between members that test them. The runs have a frozen core, and on our test molecules r²SCAN's 2p shifts of Al, Si, P and S were on average 6 to 7% larger than all-electron PySCF's, by up to 0.6 eV, and some metals' were off by as large a share or more. A small shift whose initial- and final-state parts nearly cancel can be off by a larger one. A member with unlike atoms of an element gives the sort that its note names. Unless the quantity names an element, that atom can be of another element from one member to the next, as the one that binds comes first. Outside metals each face has its own zero, its vacuum level, so a change of binding energy between faces includes that of their potentials, and spectra wouldn't show it as it stands. Members can differ in their site and coverage, and their own records have the known errors."], "members": [{"member": "Si(100)-(2×1), with one Cl on each dimer atom", "note": "1s of F, bonded to Si of the surface; the mean of 1 at 691.08 and 1 at 691.60 in r²SCAN; its sort is unchecked against measurements", "r²SCAN": 691.34, "HSE06": 691.28, "PBEsol": 691.22}, {"member": "Si₀.₅Ge₀.₅(100)-(2×1), with one Cl on each dimer atom", "note": "1s of F, bonded to Si and Ge of the surface; its sort is unchecked against measurements", "r²SCAN": 691.91, "HSE06": 691.85, "PBEsol": 691.73}], "agreement": {"margin": 0.1, "all methods": {"on_each_member's_sign": {"agree": 2, "disagree": 0}, "on_each_pair's_order": {"agree": 1, "disagree": 0}}, "HSE06 against r²SCAN": {"on_each_member's_sign": {"agree": 2, "disagree": 0}, "on_each_pair's_order": {"agree": 1, "disagree": 0}, "mean_difference": -0.06, "mean_absolute_difference_as_percent_of_the_mean_size": 0.0, "mean_absolute_difference_in_changes_between_members_as_percent_of_their_mean_size": 0.0}, "PBEsol against r²SCAN": {"on_each_member's_sign": {"agree": 2, "disagree": 0}, "on_each_pair's_order": {"agree": 1, "disagree": 0}, "mean_difference": -0.15, "mean_absolute_difference_as_percent_of_the_mean_size": 0.0, "mean_absolute_difference_in_changes_between_members_as_percent_of_their_mean_size": 10.5}}}, {"quantity": "shift from free XeF2's F bonded to Xe, in eV", "methods_and_checks": ["Plane-wave PAW DFT in VASP 6.6.1, as the difference of total energies with and without a core hole, corrected on a surface for the hole's periodic images. Each functional takes the same structure, which r²SCAN+rVV10 in our DFT code relaxed, mostly from a learned potential's proposal. Each element's binding energies are tied to one measured line, so the functionals' agreement on their size shows little, and it's their changes between members that test them. The runs have a frozen core, and on our test molecules r²SCAN's 2p shifts of Al, Si, P and S were on average 6 to 7% larger than all-electron PySCF's, by up to 0.6 eV, and some metals' were off by as large a share or more. A small shift whose initial- and final-state parts nearly cancel can be off by a larger one. A member with unlike atoms of an element gives the sort that its note names. Unless the quantity names an element, that atom can be of another element from one member to the next, as the one that binds comes first. Outside metals each face has its own zero, its vacuum level, so a change of binding energy between faces includes that of their potentials, and spectra wouldn't show it as it stands. Members can differ in their site and coverage, and their own records have the known errors."], "members": [{"member": "Si(100)-(2×1), with one Cl on each dimer atom", "note": "1s of F, bonded to Si of the surface; the mean of 1 at -0.26 and 1 at 0.26 in r²SCAN; counted from free XeF2's F bonded to Xe; its sort is unchecked against measurements", "r²SCAN": 0.0, "HSE06": 0.06, "PBEsol": -0.25}, {"member": "Si₀.₅Ge₀.₅(100)-(2×1), with one Cl on each dimer atom", "note": "1s of F, bonded to Si and Ge of the surface; counted from free XeF2's F bonded to Xe; its sort is unchecked against measurements", "r²SCAN": 0.57, "HSE06": 0.63, "PBEsol": 0.27}], "agreement": {"margin": 0.1, "all methods": {"on_each_member's_sign": {"agree": 1, "disagree": 0, "too_close_to_tell": 1}, "on_each_pair's_order": {"agree": 1, "disagree": 0}}, "HSE06 against r²SCAN": {"on_each_member's_sign": {"agree": 1, "disagree": 0, "too_close_to_tell": 1}, "on_each_pair's_order": {"agree": 1, "disagree": 0}, "mean_difference": 0.06, "mean_absolute_difference_as_percent_of_the_mean_size": 21.1, "mean_absolute_difference_in_changes_between_members_as_percent_of_their_mean_size": 0.0}, "PBEsol against r²SCAN": {"on_each_member's_sign": {"agree": 1, "disagree": 0, "too_close_to_tell": 1}, "on_each_pair's_order": {"agree": 1, "disagree": 0}, "mean_difference": -0.275, "mean_absolute_difference_as_percent_of_the_mean_size": 96.5, "mean_absolute_difference_in_changes_between_members_as_percent_of_their_mean_size": 8.8}}}, {"quantity": "Xe 3d5/2 binding energy from the clean face's vacuum level, in eV", "methods_and_checks": ["Plane-wave PAW DFT in VASP 6.6.1, as the difference of total energies with and without a core hole, corrected on a surface for the hole's periodic images. Each functional takes the same structure, which r²SCAN+rVV10 in our DFT code relaxed, mostly from a learned potential's proposal. Each element's binding energies are tied to one measured line, so the functionals' agreement on their size shows little, and it's their changes between members that test them. The runs have a frozen core, and on our test molecules r²SCAN's 2p shifts of Al, Si, P and S were on average 6 to 7% larger than all-electron PySCF's, by up to 0.6 eV, and some metals' were off by as large a share or more. A small shift whose initial- and final-state parts nearly cancel can be off by a larger one. A member with unlike atoms of an element gives the sort that its note names. Unless the quantity names an element, that atom can be of another element from one member to the next, as the one that binds comes first. Outside metals each face has its own zero, its vacuum level, so a change of binding energy between faces includes that of their potentials, and spectra wouldn't show it as it stands. Members can differ in their site and coverage, and their own records have the known errors."], "members": [{"member": "Si(100)-(2×1), with one Cl on each dimer atom", "note": "3d5/2 of Xe (which has no bond to the surface); its sort is unchecked against measurements", "r²SCAN": 675.49, "HSE06": 675.49, "PBEsol": 675.45}, {"member": "Si₀.₅Ge₀.₅(100)-(2×1), with one Cl on each dimer atom", "note": "3d5/2 of Xe (which has no bond to the surface); its sort is unchecked against measurements", "r²SCAN": 675.38, "HSE06": 675.37, "PBEsol": 675.33}], "agreement": {"margin": 0.1, "all methods": {"on_each_member's_sign": {"agree": 2, "disagree": 0}, "on_each_pair's_order": {"agree": 1, "disagree": 0}}, "HSE06 against r²SCAN": {"on_each_member's_sign": {"agree": 2, "disagree": 0}, "on_each_pair's_order": {"agree": 1, "disagree": 0}, "mean_difference": -0.005, "mean_absolute_difference_as_percent_of_the_mean_size": 0.0, "mean_absolute_difference_in_changes_between_members_as_percent_of_their_mean_size": 9.1}, "PBEsol against r²SCAN": {"on_each_member's_sign": {"agree": 2, "disagree": 0}, "on_each_pair's_order": {"agree": 1, "disagree": 0}, "mean_difference": -0.045, "mean_absolute_difference_as_percent_of_the_mean_size": 0.0, "mean_absolute_difference_in_changes_between_members_as_percent_of_their_mean_size": 9.1}}}, {"quantity": "shift from free XeF2's Xe bonded to 2 F, in eV", "methods_and_checks": ["Plane-wave PAW DFT in VASP 6.6.1, as the difference of total energies with and without a core hole, corrected on a surface for the hole's periodic images. Each functional takes the same structure, which r²SCAN+rVV10 in our DFT code relaxed, mostly from a learned potential's proposal. Each element's binding energies are tied to one measured line, so the functionals' agreement on their size shows little, and it's their changes between members that test them. The runs have a frozen core, and on our test molecules r²SCAN's 2p shifts of Al, Si, P and S were on average 6 to 7% larger than all-electron PySCF's, by up to 0.6 eV, and some metals' were off by as large a share or more. A small shift whose initial- and final-state parts nearly cancel can be off by a larger one. A member with unlike atoms of an element gives the sort that its note names. Unless the quantity names an element, that atom can be of another element from one member to the next, as the one that binds comes first. Outside metals each face has its own zero, its vacuum level, so a change of binding energy between faces includes that of their potentials, and spectra wouldn't show it as it stands. Members can differ in their site and coverage, and their own records have the known errors."], "members": [{"member": "Si(100)-(2×1), with one Cl on each dimer atom", "note": "3d5/2 of Xe (which has no bond to the surface); counted from free XeF2's Xe bonded to 2 F; its sort is unchecked against measurements", "r²SCAN": -4.13, "HSE06": -4.35, "PBEsol": -4.03}, {"member": "Si₀.₅Ge₀.₅(100)-(2×1), with one Cl on each dimer atom", "note": "3d5/2 of Xe (which has no bond to the surface); counted from free XeF2's Xe bonded to 2 F; its sort is unchecked against measurements", "r²SCAN": -4.24, "HSE06": -4.46, "PBEsol": -4.15}], "agreement": {"margin": 0.1, "all methods": {"on_each_member's_sign": {"agree": 2, "disagree": 0}, "on_each_pair's_order": {"agree": 1, "disagree": 0}}, "HSE06 against r²SCAN": {"on_each_member's_sign": {"agree": 2, "disagree": 0}, "on_each_pair's_order": {"agree": 1, "disagree": 0}, "mean_difference": -0.22, "mean_absolute_difference_as_percent_of_the_mean_size": 5.3, "mean_absolute_difference_in_changes_between_members_as_percent_of_their_mean_size": 0.0}, "PBEsol against r²SCAN": {"on_each_member's_sign": {"agree": 2, "disagree": 0}, "on_each_pair's_order": {"agree": 1, "disagree": 0}, "mean_difference": 0.095, "mean_absolute_difference_as_percent_of_the_mean_size": 2.3, "mean_absolute_difference_in_changes_between_members_as_percent_of_their_mean_size": 9.1}}}, {"quantity": "shift from the substrate's own line, of a surface atom that the species has changed, in eV", "methods_and_checks": ["Plane-wave PAW DFT in VASP 6.6.1, as the difference of total energies with and without a core hole, corrected on a surface for the hole's periodic images. Each functional takes the same structure, which r²SCAN+rVV10 in our DFT code relaxed, mostly from a learned potential's proposal. Each element's binding energies are tied to one measured line, so the functionals' agreement on their size shows little, and it's their changes between members that test them. The runs have a frozen core, and on our test molecules r²SCAN's 2p shifts of Al, Si, P and S were on average 6 to 7% larger than all-electron PySCF's, by up to 0.6 eV, and some metals' were off by as large a share or more. A small shift whose initial- and final-state parts nearly cancel can be off by a larger one. A member with unlike atoms of an element gives the sort that its note names. Unless the quantity names an element, that atom can be of another element from one member to the next, as the one that binds comes first. Outside metals each face has its own zero, its vacuum level, so a change of binding energy between faces includes that of their potentials, and spectra wouldn't show it as it stands. Members can differ in their site and coverage, and their own records have the known errors."], "members": [{"member": "Si(100)-(2×1), with one Cl on each dimer atom", "note": "2p3/2 of surface Si bonded to Cl and 2 Si, and to F of the species; its sort is unchecked against measurements", "r²SCAN": 2.03, "HSE06": 2.02, "PBEsol": 1.8}, {"member": "Si₀.₅Ge₀.₅(100)-(2×1), with one Cl on each dimer atom", "note": "2p3/2 of surface Si bonded to Cl, Si and Ge, and to 2 F of the species; its sort is unchecked against measurements", "r²SCAN": 2.37, "HSE06": 2.37, "PBEsol": 2.11}], "agreement": {"margin": 0.1, "all methods": {"on_each_member's_sign": {"agree": 2, "disagree": 0}, "on_each_pair's_order": {"agree": 1, "disagree": 0}}, "HSE06 against r²SCAN": {"on_each_member's_sign": {"agree": 2, "disagree": 0}, "on_each_pair's_order": {"agree": 1, "disagree": 0}, "mean_difference": -0.005, "mean_absolute_difference_as_percent_of_the_mean_size": 0.2, "mean_absolute_difference_in_changes_between_members_as_percent_of_their_mean_size": 2.9}, "PBEsol against r²SCAN": {"on_each_member's_sign": {"agree": 2, "disagree": 0}, "on_each_pair's_order": {"agree": 1, "disagree": 0}, "mean_difference": -0.245, "mean_absolute_difference_as_percent_of_the_mean_size": 11.1, "mean_absolute_difference_in_changes_between_members_as_percent_of_their_mean_size": 8.8}}}]}